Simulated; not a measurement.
{"formula": "Ag7Au2In2Sn", "space_group": "Imm2", "property": "electric field gradients and quadrupole couplings", "method": {"name": "r²SCAN", "program": "dft", "known_error": "These runs use's own PAW data, which differ from the ground state's."}, "notes": ["The gradients are for atoms at rest. Vzz is the tensor's principal value of largest size. A coupling is the size of eQVzz/h, for the isotope's tabulated quadrupole moment Q (Stone, IAEA, INDC(NDS)-0833, 2021). A site's number counts its element's sites in the structure's order.", "Spin–orbit coupling is left out, which can move the gradients at and beside Au, In and Sn. In our tests it moved some heavy elements' by next to nothing, and Bi's in Bi₂Se₃ by over half."], "caution": "Some of these results are doubtful; see the notes after them.", "values": {"sites": {"Ag1": {"Vzz_1e21_V_per_m2": null}, "Ag2": {"Vzz_1e21_V_per_m2": 1.73, "asymmetry": 0.27}, "Ag3": {"Vzz_1e21_V_per_m2": 4.31, "asymmetry": 0.68}, "Ag4": {"Vzz_1e21_V_per_m2": -1.48, "asymmetry": 0.82}, "Au": {"Vzz_1e21_V_per_m2": -12.1, "asymmetry": 0.69, "Vzz_axis": "at 38° to its shortest bond (to In)", "isotope": "197Au", "quadrupole_coupling_size_MHz": 160, "highest_NQR_line_MHz": 85.9}, "In": {"Vzz_1e21_V_per_m2": 9.65, "asymmetry": 0.69, "isotope": "115In", "quadrupole_coupling_size_MHz": 180, "highest_NQR_line_MHz": 28.8}, "Sn": {"Vzz_1e21_V_per_m2": -3.22, "asymmetry": 0.57}}}, "structure": {"cell": {"a": 4.822, "b": 18.071, "c": 5.184}, "sites": [["Ag", "2a", 0, 0, 0], ["Ag", "4d", 0, 0.0807, 0.4977], ["Ag", "4d", 0, 0.3389, 0.1397], ["Ag", "4d", 0, 0.4173, 0.6609], ["Au", "4d", 0, 0.2465, 0.5806], ["In", "4d", 0, 0.1703, 0.0485], ["Sn", "2b", 0, 0.5, 0.1655]], "relaxed_in": "r²SCAN", "starting_structure": "a calculated one from the Alexandria database"}, "ground_state": {"method": "r²SCAN", "program": "dft", "energy_above_hull_meV_per_atom": 43, "magnetic_order": "none"}, "notes_on_the_results": {"notes": ["In 10²¹ V/m², Vzz comes out as +1.15 (asymmetry 0.07) at Ag1. That isn't given as a value, since it changes much with the k-points.", "By Löwdin's projections in the DFT code, Au's d orbitals hold 9.73 electrons, and dxy + dx²−y² − (dxz + dyz)/2 − dz² is +0.01, with z along the axis of Vzz. These counts move charge from anions to cations, so they compare only between sites with like neighbours, and to about 0.03 electron. A positive imbalance makes Vzz more positive, but uneven p orbitals, which aren't counted, often outweigh it.", "The gradient at Au is less sure than the known error says. Those of linear gold(I) were 11 to 38% too small, and those of square-planar gold(III) up to 1.9 mm/s off, most of all where the measured one is near zero.", "At Ag2, Ag3, Ag4, In and Sn, a coarser mesh of k-points may change the gradient by up to a quarter, or by 0.04 × 10²¹ V/m² where it is small.", "Where the asymmetry is near 1, Vzz's sign and axis say little."]}, "run_times": {"this_property": ["r²SCAN single point with electric field gradients (12 atoms, 972 k-points): 4.3 min on 4 vCPUs (Intel Xeon).", "r²SCAN single point with electric field gradients on a coarser k-mesh as a check (12 atoms, 392 k-points): 41 s on 4 vCPUs (Intel Xeon).", "r²SCAN single point (12 atoms, 392 k-points): 60 s on 4 vCPUs (AMD EPYC).", "Together these used 24 vCPU-minutes."]}}